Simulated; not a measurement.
{"material": "amorphous Si₁O₁.₄₅N₀.₃₆ on Ga₂AsP", "family": "amorphous insulators on silicon, germanium and other cubic channels", "design": {"channel": "Ga2AsP", "host": "Si", "guest": null, "share": 0.2, "nitrogen": 0.2}, "what": "one periodic stack of amorphous Si₁O₁.₄₅N₀.₃₆ and Ga₂AsP(001), with two interfaces", "formula": "Ga48As20N20O84P20Si51", "method": "A stack is periodic, with two abrupt interfaces on Ga₂AsP(001), and has no native oxide, interlayer, hydrogen or fixed charge. Both of the channel's faces end in Ga. The insulator has just enough extra anions to take the electrons of the faces' cut bonds. The channel is an unstrained, ordered cell of eight atoms, and not a random alloy. The insulator was melted and quenched between the faces by the learned potential PET-MAD, with every mass set to 25 u, under restraints that keep the channel whole, its back bonds free of anions, the anions apart and the film unpolarised. Then r²SCAN relaxed it for up to about eight steps at one k-point, with the channel's inner planes held, and lined up the two sides by the potentials at their atoms. The insulator's edges are medians over 6 cells of the glass alone, which PET-MAD quenched and r²SCAN relaxed. They are from PBE0 with 1/ε∞ of exact exchange, in one snapshot of PET-MAD's zero-point and 300 K vibrations. The channel's edges are HSE06's at r²SCAN's lattice, with the valence edge raised as spin–orbit coupling raises r²SCAN's. The code is our DFT code, but for the channel's lattice and spin–orbit shift and the glass's ε∞, which are VASP's.", "check_against_measurements": {"summary": "This method failed its check, against internal photoemission from one group on 12 channels and photoemission from seven groups on silicon. Between channels, a change in the insulator's conduction edge over the channel's valence edge was 0.68 eV off (root mean square), where 0.5 was allowed and predicting no change gives 0.70. A change of insulator was 0.69 eV off for electrons, against 0.64, and 0.87 for holes, against 0.92. Without silica, both were about twice as far off as predicting no change. Against internal photoemission, the conduction edges of insulators other than silica lay 0.5 eV too low on silicon, on average, and 0.5 eV too high on germanium. Barriers for holes were 0.7 eV too high on average, and Al₂O₃'s and HfO₂'s on silicon 0.9 to 2.3 eV too high. Nine of the alloy channels weren't compared, SiGe among them. The channel's gap, which the barrier for electrons subtracts, is unchecked, as are the density, the permittivity and the bonds.", "properties": {}}, "caveats": ["The potential feels no long-range field, and it sets where the ions near the interface end up, and so the interface's dipole. Melting eight pairs again in r²SCAN moved their mean barriers by up to 0.7 eV, and the standard errors leave that out.", "A stack has a gap if r²SCAN gives it over 0.3 eV at its one k-point. The others are averaged in, and the mean is unsound if they are the majority.", "By our own rule, a cell is partly crystallised if its cations' strongest Bragg peak is over half a perfect crystal's. Glassy ones have 0.15 to 0.4 of it, and some lie between.", "The hybrid's gaps of these glasses can miss those of real films by about 2 eV either way. Silica's is 9.9 eV against a measured 8.9 (Afanas'ev and Stesmans, 2000)."], "this_stack": {"electron_barrier_ev": 2.81, "hole_barrier_ev": 2.778, "r2scan_gap_at_one_k_point_ev": 1.279}, "mean_of_all_stacks": {"electron_barrier_ev": 3.496, "hole_barrier_ev": 2.09, "percent_with_a_gap": 60.0}, "partly_crystallised": false, "strongest_bragg_peak_of_the_cations": 0.198, "mean_atom_of_the_channel_faces": {"bonds_to_insulator_anions": 1.875, "bonds_to_insulator_cations": 0.312, "bonds_along_the_face": 0.0, "share_with_under_four_bonds": 0.125}, "largest_force_left_ev_angstrom": 0.038, "quench_ps": 13.8, "structure_from_learned_potential": {"lattice_angstrom": [[11.115, 0.0, 0.0], [0.0, 11.115, 0.0], [0.0, 0.0, 32.555]], "sites_fractional": [["Ga", 0.9992, 0.0029, 0.4213], ["Ga", 0.3117, 0.2672, 0.4391], ["Ga", 0.0094, 0.4855, 0.419], ["Ga", 0.219, 0.7446, 0.4033], ["Ga", 0.503, 0.9599, 0.4322], ["Ga", 0.7844, 0.3001, 0.4412], ["Ga", 0.4963, 0.5058, 0.4264], ["Ga", 0.7549, 0.7421, 0.4359], ["P", 0.1432, 0.3609, 0.3845], ["As", 0.3866, 0.115, 0.3909], ["P", 0.1169, 0.895, 0.373], ["As", 0.3791, 0.6271, 0.3787], ["P", 0.6324, 0.3804, 0.3907], ["As", 0.8617, 0.1387, 0.3891], ["P", 0.6354, 0.8638, 0.3865], ["As", 0.8767, 0.6274, 0.3854], ["Ga", 0.0051, 0.2482, 0.3437], ["Ga", 0.2563, 0.015, 0.3398], ["Ga", 0.9993, 0.7497, 0.3389], ["Ga", 0.2422, 0.4935, 0.3403], ["Ga", 0.5105, 0.2481, 0.3456], ["Ga", 0.746, 0.0049, 0.344], ["Ga", 0.512, 0.7546, 0.34], ["Ga", 0.7431, 0.5015, 0.3431], ["P", 0.125, 0.125, 0.2988], ["As", 0.375, 0.375, 0.2988], ["P", 0.125, 0.625, 0.2988], ["As", 0.375, 0.875, 0.2988], ["P", 0.625, 0.125, 0.2988], ["As", 0.875, 0.375, 0.2988], ["P", 0.625, 0.625, 0.2988], ["As", 0.875, 0.875, 0.2988], ["Ga", 0.0044, 0.0, 0.2561], ["Ga", 0.2456, 0.25, 0.2561], ["Ga", 0.0044, 0.5, 0.2561], ["Ga", 0.2456, 0.75, 0.2561], ["Ga", 0.5044, 0.0, 0.2561], ["Ga", 0.7456, 0.25, 0.2561], ["Ga", 0.5044, 0.5, 0.2561], ["Ga", 0.7456, 0.75, 0.2561], ["P", 0.125, 0.375, 0.2134], ["As", 0.375, 0.125, 0.2134], ["P", 0.125, 0.875, 0.2134], ["As", 0.375, 0.625, 0.2134], ["P", 0.625, 0.375, 0.2134], ["As", 0.875, 0.125, 0.2134], ["P", 0.625, 0.875, 0.2134], ["As", 0.875, 0.625, 0.2134], ["Ga", 0.0044, 0.25, 0.1707], ["Ga", 0.2456, 0.0, 0.1707], ["Ga", 0.0044, 0.75, 0.1707], ["Ga", 0.2456, 0.5, 0.1707], ["Ga", 0.5044, 0.25, 0.1707], ["Ga", 0.7456, 0.0, 0.1707], ["Ga", 0.5044, 0.75, 0.1707], ["Ga", 0.7456, 0.5, 0.1707], ["P", 0.125, 0.125, 0.128], ["As", 0.375, 0.375, 0.128], ["P", 0.125, 0.625, 0.128], ["As", 0.375, 0.875, 0.128], ["P", 0.625, 0.125, 0.128], ["As", 0.875, 0.375, 0.128], ["P", 0.625, 0.625, 0.128], ["As", 0.875, 0.875, 0.128], ["Ga", 0.0092, 0.9997, 0.0835], ["Ga", 0.2496, 0.2462, 0.0838], ["Ga", 0.0025, 0.5026, 0.0861], ["Ga", 0.2417, 0.7566, 0.0889], ["Ga", 0.5056, 0.0037, 0.0806], ["Ga", 0.7435, 0.2455, 0.0864], ["Ga", 0.5117, 0.4952, 0.0848], ["Ga", 0.7481, 0.742, 0.0825], ["P", 0.128, 0.3813, 0.0457], ["As", 0.3839, 0.1388, 0.036], ["P", 0.1369, 0.8724, 0.0421], ["As", 0.3821, 0.6417, 0.0503], ["P", 0.6344, 0.3711, 0.0424], ["As", 0.8729, 0.1257, 0.0446], ["P", 0.6291, 0.8662, 0.0375], ["As", 0.8804, 0.6165, 0.039], ["Ga", 0.9728, 0.2941, 0.004], ["Ga", 0.2689, 0.9879, 0.9983], ["Ga", 0.0218, 0.7375, 0.9976], ["Ga", 0.2328, 0.5402, 0.0135], ["Ga", 0.5333, 0.2611, 0.9893], ["Ga", 0.7943, 0.9601, 0.0034], ["Ga", 0.4877, 0.7515, 0.9966], ["Ga", 0.7996, 0.4399, 0.0004], ["O", 0.3135, 0.5835, 0.8236], ["Si", 0.2883, 0.9973, 0.8482], ["Si", 0.2813, 0.928, 0.5781], ["N", 0.8353, 0.196, 0.656], ["O", 0.3381, 0.133, 0.8553], ["O", 0.7435, 0.4719, 0.656], ["Si", 0.5966, 0.8636, 0.878], ["Si", 0.451, 0.5013, 0.9429], ["O", 0.7103, 0.7116, 0.6517], ["O", 0.632, 0.5946, 0.72], ["O", 0.2688, 0.4548, 0.5299], ["O", 0.1495, 0.1338, 0.7281], ["O", 0.3938, 0.8843, 0.9698], ["O", 0.346, 0.266, 0.569], ["O", 0.2144, 0.0481, 0.9502], ["Si", 0.7422, 0.5081, 0.8353], ["Si", 0.7394, 0.1954, 0.6985], ["Si", 0.8512, 0.4736, 0.5755], ["Si", 0.1645, 0.2575, 0.7546], ["O", 0.1469, 0.8783, 0.7183], ["O", 0.9661, 0.8722, 0.4567], ["O", 0.4102, 0.7475, 0.7738], ["O", 0.9834, 0.0241, 0.6867], ["O", 0.0641, 0.7367, 0.5162], ["Si", 0.4608, 0.9809, 0.6458], ["Si", 0.3427, 0.6209, 0.7766], ["O", 0.8426, 0.5002, 0.7343], ["Si", 0.023, 0.995, 0.5659], ["Si", 0.9091, 0.915, 0.9332], ["O", 0.4359, 0.5196, 0.759], ["O", 0.3262, 0.9199, 0.8888], ["O", 0.5233, 0.5673, 0.6518], ["O", 0.3745, 0.5022, 0.5955], ["O", 0.9089, 0.9329, 0.5435], ["Si", 0.6896, 0.6947, 0.5508], ["O", 0.3526, 0.955, 0.8056], ["O", 0.5287, 0.8347, 0.836], ["Si", 0.3717, 0.2345, 0.8216], ["O", 0.0994, 0.0615, 0.5308], ["O", 0.057, 0.5127, 0.7009], ["O", 0.494, 0.2024, 0.7962], ["Si", 0.6364, 0.1265, 0.499], ["Si", 0.2007, 0.5075, 0.7101], ["O", 0.4457, 0.2344, 0.7169], ["O", 0.0277, 0.1771, 0.9716], ["O", 0.1349, 0.6333, 0.5829], ["O", 0.3086, 0.6401, 0.485], ["N", 0.724, 0.8134, 0.5789], ["Si", 0.5717, 0.7365, 0.4885], ["O", 0.0023, 0.0127, 0.9144], ["O", 0.0486, 0.2673, 0.5062], ["O", 0.0259, 0.5155, 0.7847], ["Si", 0.0738, 0.0073, 0.7254], ["O", 0.6986, 0.0287, 0.5304], ["O", 0.2867, 0.5346, 0.6711], ["Si", 0.1713, 0.517, 0.939], ["Si", 0.1407, 0.7552, 0.5577], ["N", 0.3689, 0.424, 0.4531], ["O", 0.4485, 0.1255, 0.6405], ["Si", 0.3706, 0.169, 0.5321], ["Si", 0.0634, 0.5038, 0.5841], ["O", 0.4267, 0.5437, 0.8955], ["Si", 0.5952, 0.9713, 0.72], ["O", 0.2915, 0.7967, 0.5444], ["O", 0.0382, 0.288, 0.7785], ["Si", 0.4363, 0.9082, 0.9216], ["Si", 0.5518, 0.2311, 0.7517], ["N", 0.7033, 0.2171, 0.9062], ["N", 0.6279, 0.3692, 0.7534], ["O", 0.4655, 0.9609, 0.695], ["O", 0.2136, 0.8475, 0.4685], ["O", 0.7505, 0.5671, 0.5594], ["O", 0.7758, 0.9914, 0.9416], ["O", 0.6036, 0.1162, 0.9753], ["N", 0.2252, 0.6299, 0.7426], ["O", 0.1435, 0.9837, 0.8409], ["Si", 0.13, 0.1528, 0.4937], ["O", 0.723, 0.2388, 0.4888], ["Si", 0.6587, 0.5867, 0.6706], ["O", 0.6774, 0.4475, 0.8744], ["O", 0.693, 0.9035, 0.6923], ["N", 0.6454, 0.1165, 0.7308], ["O", 0.5115, 0.1709, 0.5211], ["N", 0.1379, 0.6286, 0.9729], ["Si", 0.8563, 0.7665, 0.8609], ["O", 0.9435, 0.5185, 0.6127], ["O", 0.5079, 0.6092, 0.9695], ["O", 0.0962, 0.6765, 0.4362], ["Si", 0.3265, 0.7829, 0.4926], ["N", 0.1298, 0.8897, 0.5819], ["O", 0.1608, 0.4022, 0.5968], ["O", 0.1237, 0.4746, 0.4736], ["N", 0.634, 0.2701, 0.6665], ["O", 0.0112, 0.3729, 0.8551], ["O", 0.5968, 0.6373, 0.4519], ["O", 0.3463, 0.9174, 0.6217], ["O", 0.2612, 0.2348, 0.7901], ["O", 0.2165, 0.3718, 0.7284], ["Si", 0.1297, 0.754, 0.7457], ["O", 0.7671, 0.434, 0.9466], ["O", 0.0134, 0.9883, 0.771], ["Si", 0.7819, 0.3811, 0.757], ["Si", 0.402, 0.4939, 0.6442], ["Si", 0.0049, 0.4013, 0.4962], ["Si", 0.9796, 0.3925, 0.8077], ["Si", 0.7066, 0.8596, 0.6409], ["O", 0.1419, 0.7978, 0.7931], ["O", 0.6086, 0.0589, 0.4566], ["Si", 0.0993, 0.3573, 0.8935], ["N", 0.4594, 0.837, 0.4768], ["O", 0.6423, 0.5605, 0.8019], ["N", 0.5313, 0.3715, 0.9438], ["N", 0.8256, 0.4006, 0.807], ["O", 0.9918, 0.7042, 0.738], ["Si", 0.0738, 0.7844, 0.4692], ["O", 0.0987, 0.1013, 0.4493], ["Si", 0.3336, 0.4911, 0.8616], ["O", 0.9929, 0.0805, 0.6046], ["N", 0.5579, 0.9958, 0.9041], ["N", 0.9049, 0.41, 0.4573], ["O", 0.4095, 0.3509, 0.65], ["Si", 0.4844, 0.2417, 0.6685], ["Si", 0.2703, 0.497, 0.4835], ["O", 0.5786, 0.9227, 0.6255], ["O", 0.1272, 0.2158, 0.8993], ["Si", 0.673, 0.3602, 0.9166], ["N", 0.9237, 0.867, 0.9817], ["O", 0.9395, 0.8414, 0.8291], ["O", 0.5164, 0.7849, 0.9115], ["N", 0.9728, 0.4667, 0.5422], ["O", 0.7335, 0.842, 0.8673], ["O", 0.0616, 0.4132, 0.9394], ["Si", 0.9082, 0.0637, 0.6456], ["O", 0.7826, 0.3513, 0.5906], ["O", 0.3065, 0.4743, 0.9621], ["Si", 0.6589, 0.0933, 0.9288], ["O", 0.8259, 0.6273, 0.8487], ["Si", 0.9744, 0.5589, 0.7395], ["O", 0.5515, 0.6714, 0.5333], ["Si", 0.0934, 0.1133, 0.9343], ["Si", 0.4632, 0.8668, 0.7943], ["Si", 0.0572, 0.9063, 0.8101], ["O", 0.3828, 0.3637, 0.8438], ["Si", 0.7506, 0.329, 0.639], ["O", 0.9174, 0.7912, 0.9056], ["Si", 0.5812, 0.5158, 0.7585], ["N", 0.7226, 0.7861, 0.4987], ["Si", 0.7659, 0.9029, 0.5389], ["N", 0.2035, 0.4731, 0.8888], ["O", 0.3371, 0.0351, 0.552], ["Si", 0.2928, 0.3997, 0.5742], ["N", 0.2784, 0.1911, 0.4912], ["O", 0.5653, 0.919, 0.7647], ["O", 0.8242, 0.949, 0.6332], ["O", 0.8271, 0.2648, 0.7318]]}, "structure_after_r2scan": {"lattice_angstrom": [[11.115, 0.0, 0.0], [0.0, 11.115, 0.0], [0.0, 0.0, 32.555]], "sites_fractional": [["Ga", 0.9952, 0.9978, 0.4208], ["Ga", 0.3032, 0.2605, 0.4398], ["Ga", 0.0029, 0.4804, 0.4192], ["Ga", 0.2174, 0.7432, 0.4048], ["Ga", 0.4961, 0.9542, 0.4328], ["Ga", 0.7768, 0.293, 0.4418], ["Ga", 0.4887, 0.5003, 0.4265], ["Ga", 0.7447, 0.7352, 0.4356], ["P", 0.1394, 0.358, 0.3849], ["As", 0.3834, 0.1115, 0.3912], ["P", 0.1164, 0.8919, 0.3731], ["As", 0.3754, 0.6256, 0.3793], ["P", 0.6284, 0.377, 0.3909], ["As", 0.8581, 0.1351, 0.3893], ["P", 0.6318, 0.8615, 0.3869], ["As", 0.8727, 0.6246, 0.3859], ["Ga", 0.0026, 0.2453, 0.3439], ["Ga", 0.2548, 0.0134, 0.3398], ["Ga", 0.9973, 0.7472, 0.3393], ["Ga", 0.2394, 0.4917, 0.3406], ["Ga", 0.5088, 0.2457, 0.3459], ["Ga", 0.7436, 0.0025, 0.3441], ["Ga", 0.5097, 0.7521, 0.3404], ["Ga", 0.74, 0.4989, 0.3432], ["P", 0.125, 0.125, 0.2988], ["As", 0.375, 0.375, 0.2988], ["P", 0.125, 0.625, 0.2988], ["As", 0.375, 0.875, 0.2988], ["P", 0.625, 0.125, 0.2988], ["As", 0.875, 0.375, 0.2988], ["P", 0.625, 0.625, 0.2988], ["As", 0.875, 0.875, 0.2988], ["Ga", 0.0044, 0.0, 0.2561], ["Ga", 0.2456, 0.25, 0.2561], ["Ga", 0.0044, 0.5, 0.2561], ["Ga", 0.2456, 0.75, 0.2561], ["Ga", 0.5044, 0.0, 0.2561], ["Ga", 0.7456, 0.25, 0.2561], ["Ga", 0.5044, 0.5, 0.2561], ["Ga", 0.7456, 0.75, 0.2561], ["P", 0.125, 0.375, 0.2134], ["As", 0.375, 0.125, 0.2134], ["P", 0.125, 0.875, 0.2134], ["As", 0.375, 0.625, 0.2134], ["P", 0.625, 0.375, 0.2134], ["As", 0.875, 0.125, 0.2134], ["P", 0.625, 0.875, 0.2134], ["As", 0.875, 0.625, 0.2134], ["Ga", 0.0044, 0.25, 0.1707], ["Ga", 0.2456, 0.0, 0.1707], ["Ga", 0.0044, 0.75, 0.1707], ["Ga", 0.2456, 0.5, 0.1707], ["Ga", 0.5044, 0.25, 0.1707], ["Ga", 0.7456, 0.0, 0.1707], ["Ga", 0.5044, 0.75, 0.1707], ["Ga", 0.7456, 0.5, 0.1707], ["P", 0.125, 0.125, 0.128], ["As", 0.375, 0.375, 0.128], ["P", 0.125, 0.625, 0.128], ["As", 0.375, 0.875, 0.128], ["P", 0.625, 0.125, 0.128], ["As", 0.875, 0.375, 0.128], ["P", 0.625, 0.625, 0.128], ["As", 0.875, 0.875, 0.128], ["Ga", 0.007, 0.0038, 0.0823], ["Ga", 0.2521, 0.2419, 0.0842], ["Ga", 0.9999, 0.5011, 0.0863], ["Ga", 0.2415, 0.7576, 0.0886], ["Ga", 0.5065, 0.0013, 0.0806], ["Ga", 0.7439, 0.2477, 0.086], ["Ga", 0.5069, 0.4979, 0.0862], ["Ga", 0.7472, 0.743, 0.0832], ["P", 0.1321, 0.3832, 0.0462], ["As", 0.3807, 0.1308, 0.0348], ["P", 0.1336, 0.8694, 0.0412], ["As", 0.3849, 0.6446, 0.0498], ["P", 0.6174, 0.3655, 0.0435], ["As", 0.871, 0.1343, 0.0402], ["P", 0.6314, 0.8649, 0.0371], ["As", 0.8753, 0.6147, 0.0383], ["Ga", 0.0085, 0.2762, 0.0014], ["Ga", 0.2697, 0.9761, 0.9967], ["Ga", 0.0215, 0.733, 0.9971], ["Ga", 0.2359, 0.5427, 0.0143], ["Ga", 0.5284, 0.2451, 0.9882], ["Ga", 0.7941, 0.9579, 0.0017], ["Ga", 0.4956, 0.7435, 0.9948], ["Ga", 0.7437, 0.4743, 0.0009], ["O", 0.3036, 0.5681, 0.825], ["Si", 0.2894, 0.9786, 0.8487], ["Si", 0.2728, 0.9175, 0.5787], ["N", 0.8228, 0.1825, 0.6566], ["O", 0.3351, 0.1151, 0.8571], ["O", 0.7298, 0.4586, 0.6568], ["Si", 0.5971, 0.8502, 0.8774], ["Si", 0.453, 0.4898, 0.9433], ["O", 0.6941, 0.6976, 0.6519], ["O", 0.6211, 0.5792, 0.7214], ["O", 0.2641, 0.4475, 0.5297], ["O", 0.1414, 0.1196, 0.7292], ["O", 0.3974, 0.8738, 0.9697], ["O", 0.3332, 0.2554, 0.5695], ["O", 0.224, 0.0286, 0.9461], ["Si", 0.7375, 0.4951, 0.8364], ["Si", 0.7284, 0.1824, 0.6995], ["Si", 0.8388, 0.4632, 0.5763], ["Si", 0.1565, 0.241, 0.757], ["O", 0.1369, 0.8634, 0.7179], ["O", 0.96, 0.8683, 0.4564], ["O", 0.4052, 0.7289, 0.7746], ["O", 0.9728, 0.0127, 0.6881], ["O", 0.0558, 0.7295, 0.5157], ["Si", 0.4506, 0.9656, 0.6474], ["Si", 0.3345, 0.6041, 0.7777], ["O", 0.8327, 0.4862, 0.7368], ["Si", 0.0134, 0.9868, 0.5664], ["Si", 0.9064, 0.9032, 0.9322], ["O", 0.4271, 0.5007, 0.7613], ["O", 0.3285, 0.8971, 0.8882], ["O", 0.5084, 0.5514, 0.6541], ["O", 0.3631, 0.4885, 0.5969], ["O", 0.8998, 0.9223, 0.5446], ["Si", 0.6795, 0.6852, 0.5513], ["O", 0.3549, 0.9387, 0.8062], ["O", 0.5265, 0.81, 0.837], ["Si", 0.3644, 0.2184, 0.8235], ["O", 0.0871, 0.0548, 0.5309], ["O", 0.0456, 0.4947, 0.7032], ["O", 0.4867, 0.1888, 0.798], ["Si", 0.6283, 0.1195, 0.5001], ["Si", 0.1894, 0.4902, 0.7118], ["O", 0.4358, 0.2202, 0.7189], ["O", 0.0442, 0.1471, 0.9729], ["O", 0.1228, 0.6246, 0.5824], ["O", 0.3, 0.6344, 0.4847], ["N", 0.7138, 0.8035, 0.5798], ["Si", 0.5639, 0.7302, 0.4889], ["O", 0.0037, 0.9963, 0.9127], ["O", 0.0444, 0.2633, 0.507], ["O", 0.017, 0.5, 0.787], ["Si", 0.0654, 0.9931, 0.7259], ["O", 0.6912, 0.0206, 0.531], ["O", 0.2705, 0.5166, 0.6716], ["Si", 0.1708, 0.5025, 0.9415], ["Si", 0.1305, 0.7469, 0.5575], ["N", 0.3597, 0.4186, 0.4525], ["O", 0.4352, 0.1099, 0.6432], ["Si", 0.362, 0.1589, 0.5329], ["Si", 0.0506, 0.4954, 0.584], ["O", 0.4213, 0.5316, 0.8964], ["Si", 0.5886, 0.9545, 0.7207], ["O", 0.2834, 0.7868, 0.5449], ["O", 0.0316, 0.2716, 0.782], ["Si", 0.4383, 0.8953, 0.9212], ["Si", 0.5432, 0.2155, 0.7531], ["N", 0.7065, 0.2065, 0.9058], ["N", 0.6203, 0.3529, 0.7547], ["O", 0.4576, 0.9413, 0.6964], ["O", 0.2067, 0.8437, 0.4694], ["O", 0.7366, 0.5561, 0.5608], ["O", 0.7753, 0.9816, 0.9397], ["O", 0.6026, 0.103, 0.9739], ["N", 0.2171, 0.6135, 0.7436], ["O", 0.1445, 0.967, 0.8414], ["Si", 0.1221, 0.1464, 0.4942], ["O", 0.7144, 0.2322, 0.4896], ["Si", 0.6446, 0.5728, 0.6717], ["O", 0.6805, 0.4425, 0.8783], ["O", 0.6863, 0.89, 0.6923], ["N", 0.6354, 0.1012, 0.7314], ["O", 0.5038, 0.1627, 0.5228], ["N", 0.1344, 0.6183, 0.973], ["Si", 0.8537, 0.7537, 0.8606], ["O", 0.9319, 0.5085, 0.6132], ["O", 0.5205, 0.594, 0.9701], ["O", 0.0919, 0.6741, 0.4357], ["Si", 0.3191, 0.7764, 0.4931], ["N", 0.1211, 0.8814, 0.5815], ["O", 0.1476, 0.3926, 0.5955], ["O", 0.1149, 0.4705, 0.4743], ["N", 0.6218, 0.2561, 0.6673], ["O", 0.0026, 0.3634, 0.8584], ["O", 0.5919, 0.6323, 0.4518], ["O", 0.3371, 0.903, 0.6223], ["O", 0.2536, 0.2163, 0.7922], ["O", 0.2075, 0.3562, 0.7311], ["Si", 0.1229, 0.7391, 0.7457], ["O", 0.772, 0.4111, 0.9518], ["O", 0.009, 0.9737, 0.7721], ["Si", 0.774, 0.3649, 0.7587], ["Si", 0.3879, 0.4776, 0.6456], ["Si", 0.9961, 0.3951, 0.4964], ["Si", 0.9715, 0.377, 0.8102], ["Si", 0.697, 0.8464, 0.6406], ["O", 0.1411, 0.7845, 0.7926], ["O", 0.5991, 0.0545, 0.4575], ["Si", 0.0941, 0.3426, 0.8956], ["N", 0.4517, 0.83, 0.4768], ["O", 0.6342, 0.5428, 0.8036], ["N", 0.5323, 0.3596, 0.9441], ["N", 0.8177, 0.384, 0.809], ["O", 0.9845, 0.6887, 0.7396], ["Si", 0.0673, 0.7804, 0.469], ["O", 0.0891, 0.1, 0.4493], ["Si", 0.3265, 0.4772, 0.8631], ["O", 0.9835, 0.0701, 0.6057], ["N", 0.5569, 0.9839, 0.9025], ["N", 0.8983, 0.4026, 0.4568], ["O", 0.3955, 0.3348, 0.6514], ["Si", 0.4724, 0.2275, 0.6702], ["Si", 0.2621, 0.491, 0.4834], ["O", 0.569, 0.9119, 0.6261], ["O", 0.1243, 0.2015, 0.899], ["Si", 0.6751, 0.3464, 0.9179], ["N", 0.9221, 0.8613, 0.9812], ["O", 0.9413, 0.8255, 0.8299], ["O", 0.5231, 0.7725, 0.9133], ["N", 0.959, 0.4592, 0.5423], ["O", 0.7338, 0.8347, 0.8653], ["O", 0.0641, 0.3905, 0.9443], ["Si", 0.8983, 0.051, 0.6465], ["O", 0.7714, 0.3399, 0.5914], ["O", 0.3091, 0.4684, 0.9638], ["Si", 0.6582, 0.0826, 0.927], ["O", 0.8216, 0.6154, 0.8483], ["Si", 0.9652, 0.5436, 0.7418], ["O", 0.5418, 0.663, 0.5332], ["Si", 0.1005, 0.0915, 0.9318], ["Si", 0.4622, 0.8462, 0.7951], ["Si", 0.0569, 0.8919, 0.8105], ["O", 0.3722, 0.348, 0.846], ["Si", 0.7381, 0.3155, 0.6398], ["O", 0.9107, 0.7763, 0.9061], ["Si", 0.5725, 0.499, 0.76], ["N", 0.7141, 0.778, 0.4999], ["Si", 0.7565, 0.8938, 0.5399], ["N", 0.1973, 0.4585, 0.8915], ["O", 0.3287, 0.0247, 0.5528], ["Si", 0.2809, 0.3897, 0.574], ["N", 0.2718, 0.18, 0.4914], ["O", 0.5638, 0.8987, 0.7654], ["O", 0.8162, 0.9355, 0.6336], ["O", 0.8186, 0.25, 0.7327]]}, "definitions": "The barrier for holes is the channel's valence edge less the insulator's, and that for electrons is the insulator's conduction edge less the channel's. By our own rule, the glass's valence edge passes over one filled level for every 20 anions, which in oxides usually puts it 0.2 to 0.7 eV under the highest, and with nitrogen can put it further. Its conduction edge passes over up to as many empty levels that are spread over fewer than ten atoms.", "run_times": ["r²SCAN and HSE06 on the channel's crystal in our DFT code (8 atoms): 49 s on 16 vCPUs (AMD EPYC).", "melt, quench and vibrations of the glass with PET-MAD, 6 runs (121 atoms): 1,526 to 1,768 s each on 4 vCPUs (Intel Xeon).", "r²SCAN relaxation of the glass in our DFT code, 6 runs (121 atoms): 119 to 493 s each on 16 vCPUs (AMD EPYC, Intel Xeon).", "levels of the glass in our DFT code, once with HSE06 and twice with dielectric-dependent PBE0, 6 runs (121 atoms): 172 to 542 s each on 16 vCPUs (AMD EPYC, Intel Xeon).", "melt and quench of the insulator on the channel with PET-MAD, 10 runs (243 atoms): 580 to 2,137 s each on 16 vCPUs (AMD EPYC, Intel Xeon).", "r²SCAN relaxation of the stack in our DFT code, 10 runs (243 atoms): 220 to 588 s each on 16 vCPUs (AMD EPYC, Intel Xeon)."]}